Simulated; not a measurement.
{"formula": "Mg4AgAu5", "space_group": "P4/mmm", "property": "optical response and colour of a metal", "method": {"name": "r²SCAN", "program": "dft", "known_error": "In our tests on 21 metals, its reflectance near 633 nm missed the measured one by 4 percentage points in the median, but by 19 to 28 in copper, TiN and AuAl₂, and in an earlier test by 38 in VN."}, "notes": ["The spectrum is that of independent particles, without local fields or spin–orbit coupling. The free electrons' damping isn't calculated, but taken as 0.1 eV. The transitions between bands are smeared by 0.1 eV, and their lifetimes, which would smooth peaks and dips, are left out.", "A reflectance is a flat surface's at normal incidence, and the colour is that of its mirror reflection in daylight. They and ε are means over polarisations. The film is free-standing and has that mean ε, and the sunlight is AM1.5G. The sphere is far smaller than the wavelength, and a value for a range is a mean over photon energy.", "r²SCAN puts the filled d bands of Au too high, so any transitions from them begin too low, in a true metal by some tenths of an eV.", "The lowest plasmon is taken as the first energy at which ε₁ rises through zero with an ε₂ under 2, or under 5 if that zero is sharp."], "values": {"unscreened_plasma_energy_of_free_electrons_eV": 7.9, "least_unscreened_plasma_energy_over_polarisations_eV": 7.69, "polarisation_of_plasmon_and_onset": "none, as they are those of the mean ε", "lowest_plasmon_eV": null, "interband_onset_eV": null, "reflectance_percent": {"450 nm": 84, "550 nm": 85, "633 nm": 85, "650 nm": 86}, "permittivity_at_633_nm": {"ε1": -25, "ε2": 11}, "interband_ε2": {"0.5 eV": 72, "0.75 eV": 33, "1 eV": 27, "1.25 eV": 30, "1.5 eV": 27, "2 eV": 10, "3 eV": 3.0, "5 eV": 3.0}, "plasmonic_quality_−ε1/ε2_at_633_nm": 2.2, "colour_CIELAB": {"L*": 94, "a*": 0, "b*": 1, "C*": 1}, "sunlight_absorbed_by_an_opaque_piece_percent": 15, "daylight_through_a_10_nm_film_percent": 28, "width_of_hyperbolic_range_eV": 0.0, "absorption_of_a_small_sphere_in_water_um2_per_um3": {"400 to 700 nm": 11, "700 to 1350 nm": 1.9}, "mean_interband_ε2_from_800_to_2500_nm": 33}, "structure": {"cell": {"a": 3.274, "c": 16.309}, "sites": [["Mg", "2g", 0, 0, 0.1983], ["Mg", "2g", 0, 0, 0.3995], ["Ag", "1a", 0, 0, 0], ["Au", "1d", 0.5, 0.5, 0.5], ["Au", "2h", 0.5, 0.5, 0.1046], ["Au", "2h", 0.5, 0.5, 0.2997]], "relaxed_in": "r²SCAN", "starting_structure": "a calculated one from the Alexandria database"}, "ground_state": {"method": "r²SCAN", "program": "dft", "energy_above_hull_meV_per_atom": 6, "magnetic_order": "none"}, "notes_on_the_results": {"notes": ["The free electrons' plasma energy is 7.90 eV (8.0 across c and 7.7 along c). The mean ε₁ first rises through zero at 7.49 eV, but with an ε₂ of 2.2 that is too damped to count as a plasmon. With such a loss a zero counts only if its width is under a fifth of its energy, and this one's width is 6.35 eV. The mean ε has no plasmon up to 21 eV.", "Up to 8 eV, the mean ε₂ of the transitions between bands has a local peak of 3.8 at 5.6 eV. It is already over 1 at 0.3 eV, the lowest energy that is looked at, so no onset is given.", "At 633 nm, depending on the polarisation, it reflects 84% across c and 87% along c, a contrast of 3 points.", "Between 0.5 and 5 eV, a small sphere of it in water absorbs with its most prominent peak at 3.96 eV, where its cross-section for each volume is 163 μm² per μm³ and ε is −3.4 + 2.4i. The sphere's plasmon needs ε₁ near −3.5 and a small ε₂."]}, "run_times": {"this_property": ["r²SCAN single point with independent-particle optics (10 atoms, 507 k-points, 132 bands, k·p interpolation between the k-points): 99 s on 4 vCPUs (AMD EPYC)."]}}